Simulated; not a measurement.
{"step": "SiH4* → SiH3* + H*", "covered_by": "CH2CHCH2*, 4 in the cell, or 3.4 a nm²", "face": "CoSi(100)", "about": "Part of a network of reactions for the thermal atomic layer deposition of CoSi on itself. The slab was cut from the crystal at rev-vdW-DF2's lattice (a = 4.419 Å), and is 7.5 Å thick, with its lowest 50% of atoms held and Co and Si outermost. In rev-vdW-DF2 it had the lowest surface energy, by only 1 to 3%, of 29 endings of 6 low-index faces that aren't polar, each in its smallest cell, at chemical potentials midway between those of the film's equilibria with its two neighbouring solids. In rev-vdW-DF2's tests of this slab with Cl, CO and an adatom, a finer k-mesh than the energies' moved an energy of adsorption by up to 0.008 eV (0.5%), a wider cell (where the site was the same) by 0.005 eV (0.3%), and more held layers by 0.01 eV (0.7%), where the percentages are of those energies' mean size. The clean slab has no moment in rev-vdW-DF2, but r²SCAN+rVV10 has a magnetic state that is 20 meV an atom lower, which isn't used.", "method": "Plane-wave PAW DFT in our DFT code. rev-vdW-DF2 made the structures and vibrations, from starts that learned potentials proposed, and r²SCAN+rVV10, optB88-vdW and RPBE are single points on those structures. optB88-vdW is close kin to rev-vdW-DF2, so their agreement shows little. RPBE has no dispersion, so it binds large fragments too weakly, to the slab and to each other. A star marks what is adsorbed. Energies are electronic, with no zero-point energy unless they say so. PET-MAD ran with D3 dispersion. The slab is Co48Si48, with its lowest 48 atoms held, in a cell of 1.17 nm² by 25 Å, with a dipole correction. Its k-mesh is 2×2 shifted for structures and 3×3 for energies, which are extrapolated from a Gaussian smearing of 0.2 eV. Each energy had a search for lower electronic states. rev-vdW-DF2's also tested for a magnet, and the other methods have spin only where it found one. In a bond or a structure the slab's atoms are marked (s) and the layer's (l), and z is from the slab's highest atom under the layer alone. Atoms count as bonded within 1.22 times the sum of their covalent radii plus 0.1 Å, and hollows of different stacking aren't told apart. Wavenumbers are with the slab held still, so by the reduced mass the stretch of a bond to one of its atoms is too low, by up to about half where that atom is much the lighter. The layer is held still too, so the stretch of a heavy atom's bond to one of its light atoms can be several times too low. The layer's copies are spectators, and whatever the equation names is added to them. Every structure has that same count, which stay whole on the slab but are arranged anew, and its energy is taken against the layer alone, as its own search arranged it, which needn't be the lowest way. What is added can squeeze the spectators into the rest of a small cell, which can cost more than on a wide face at this coverage. Only a metal atom that is added, bare or in a complex, may bond to spectators, and not if one of its ligands is their like. Any other bond to one counts as another species, and so as another step. Whether such a layer would form, or last at a process's temperature, isn't tested here. Each reactant and product is at its lowest found, in a cell of its own with the whole layer. But SiH4* was sought by landing the free molecule, so a lower form may lie behind a barrier. A path may pass through such a form, and the values still count from the given one.", "the_layer_alone_in_rev-vdW-DF2": {"copies_by_their_bonds": {"C to 1 Co (×2); C to 1 Si": 4}}, "search": "The learned potential PET-MAD began 18 scans and 40 guesses with the bonds half made, tried tops in 64 further arrangements of the spectators, and refined the lowest. DFT tried 1 of its lowest paths, and a lower one may exist. Moves between sites, of the spectators too, are taken to be faster than the step.", "known_errors": ["Against 15 barriers of small molecules on Ru, Rh, Ir and NiAl, derived from measurements (three are those of functionals that match molecular beams, one of them RPBE), the mean absolute error was 0.41 eV (46% of the mean size) in rev-vdW-DF2, 0.50 (55%) in r²SCAN+rVV10, 0.35 (39%) in optB88-vdW and 0.16 (18%) in RPBE. On average rev-vdW-DF2 put the 7 from the gas 0.56 eV (77%) too low, the 5 splittings on the surface 0.29 eV (31%) too low and the 3 recombinations 0.28 eV (22%) too high. In rev-vdW-DF2, 29 differences between them of over 0.2 eV (0.87 on average) were 58% off, and 86% had the right sign. So rev-vdW-DF2 missed our pass mark (0.2 eV and 25%, with differences under 50% off and 85% right in sign). RPBE met it. Trends between faces are barely tested. No measured case had a halogen, a precursor or a large ligand, or was on Mo or a silicide.", "That check is of clean faces. Among spectators only two values were checked, water's binding among O on Ru and CO's barrier to burning among O on Rh (with 0.44 of a layer, against the measured 0.5), and the mean absolute error was 0.18 eV (20% of the mean size) in rev-vdW-DF2, 0.33 (37%) in r²SCAN+rVV10, 0.18 (21%) in optB88-vdW and 0.27 (30%) in RPBE. These are too few for a pass.", "A lower arrangement may exist. A fragment that is no step's reactant has seldom had such a start.", "Of 161 random states and tops on covered faces, a search twice as long from another seed found one lower by over 0.1 eV for 29 (18%), by 1.12 eV at most, and only a higher one for 25. It found one for 1 of the 2 that had none.", "In 14 random cases with no spin in the narrower cells, VASP's r²SCAN+rVV10 gave the saddles' heights over their two ends within 0.008 eV of this program's on average (1.0% of their mean size), and 0.04 eV at worst."], "outcome": "The top is a saddle that was converged on DFT's forces, with a negative curvature along its mode. DFT relaxations from its two sides gave the structures before and after it. Those could stop at 0.05 eV/Å, so either may be a shelf and no true minimum.", "top_above_the_reactants_eV": {"covered": {"rev-vdW-DF2": 0.14, "r²SCAN+rVV10": 0.18, "optB88-vdW": 0.17, "RPBE": 0.13, "range": "0.05 eV, 32% of their mean size (0.04 eV without RPBE)"}, "clean": {"rev-vdW-DF2": 0.09, "r²SCAN+rVV10": 0.17, "optB88-vdW": 0.07, "RPBE": 0.11}}, "top_above_the_free_molecule_eV": {"covered": {"rev-vdW-DF2": -0.63, "r²SCAN+rVV10": -0.86, "optB88-vdW": -0.53, "RPBE": 0.36, "range": "1.22 eV, 205% of their mean size (0.33 eV without RPBE)", "signs": "differ, but only by RPBE's"}, "clean": {"rev-vdW-DF2": -0.98, "r²SCAN+rVV10": -1.15, "optB88-vdW": -0.89, "RPBE": -0.4}}, "top_above_the_products_eV": {"covered": {"rev-vdW-DF2": 0.39, "r²SCAN+rVV10": 0.53, "optB88-vdW": 0.25, "RPBE": 0.22, "range": "0.31 eV, 89% of their mean size (0.28 eV without RPBE)"}, "clean": {"rev-vdW-DF2": 0.45, "r²SCAN+rVV10": 0.59, "optB88-vdW": 0.33, "RPBE": 0.37}}, "reaction_energy_eV": {"covered": {"rev-vdW-DF2": -0.25, "r²SCAN+rVV10": -0.36, "optB88-vdW": -0.08, "RPBE": -0.1, "range": "0.28 eV, 142% of their mean size (0.28 eV without RPBE)", "signs": "agree"}, "clean": {"rev-vdW-DF2": -0.36, "r²SCAN+rVV10": -0.41, "optB88-vdW": -0.27, "RPBE": -0.25}}, "rise_of_the_top_from_the_clean_face_eV": {"rev-vdW-DF2": 0.35, "r²SCAN+rVV10": 0.29, "optB88-vdW": 0.36, "RPBE": 0.76, "range": "0.47 eV, 107% of their mean size (0.07 eV without RPBE)", "signs": "agree"}, "entrance": "PET-MAD pressed the molecule through the layer onto the slab and lifted it off in several ways, and DFT relaxed only the highest point of the lowest one or two, with the height of its centre held and springs that keep its bonds from stretching far, which can raise it. A point whose layer then moved by over 0.8 Å is passed over, so the easiest way in may be lower. It lay 3.8 Å from the slab, and at -0.20 eV against the free molecule in rev-vdW-DF2. So no clear barrier over the gas was seen, but the potential may hide one further in. The layer moved by up to 0.3 Å in that relaxation, so a point further in may lie higher.", "rates": {"about": "By transition-state theory, at kT/h over the highest in free energy of the top and the two sides, with no tunnelling, diffusion or count of equivalent paths. Where two fragments meet, a constant is per site, and is to be multiplied by both coverages. The adsorbate's atoms vibrate harmonically on a rigid slab, with imaginary modes and those under 50 cm⁻¹ raised to that, which understates the entropy of what is loosely bound. They leave out the layer's own vibrations and the entropy of its arrangements.", "°C": [200, 300, 400], "forward": {"rev-vdW-DF2_zero_point_change_to_the_top_eV": -0.06, "rev-vdW-DF2_prefactor_over_the_top_at_300_°C_per_s": "8.1e+12", "log10_rate_constant_per_s": {"rev-vdW-DF2": [12.0, 12.2, 12.4], "r²SCAN+rVV10": [11.7, 11.9, 12.1], "optB88-vdW": [11.8, 12.0, 12.2], "RPBE": [12.2, 12.4, 12.5], "range": [0.5, 0.5, 0.4], "range_without_RPBE": [0.3, 0.3, 0.3]}}, "backward": {"rev-vdW-DF2_zero_point_change_to_the_top_eV": -0.03, "rev-vdW-DF2_prefactor_over_the_top_at_300_°C_per_s": "2.3e+13", "log10_rate_constant_per_s": {"rev-vdW-DF2": [9.4, 10.1, 10.7], "r²SCAN+rVV10": [7.9, 8.9, 9.6], "optB88-vdW": [10.9, 11.4, 11.7], "RPBE": [11.2, 11.6, 11.9], "range": [3.3, 2.7, 2.3], "range_without_RPBE": [3.0, 2.5, 2.1]}}, "from_the_gas": {"about": "Of an ideal gas that is trapped at every collision, and then either leaves or takes this step, on 15 sites a nm². It assumes a free way to where the path begins, which may be a ready hole in the layer, so the real chance may be orders of magnitude lower.", "collisions_per_site_and_s_at_10_Pa": [14000.0, 13000.0, 12000.0], "log10_chance_per_collision_if_the_way_in_is_free": {"rev-vdW-DF2": [0.0, 0.0, 0.0], "r²SCAN+rVV10": [0.0, 0.0, 0.0], "optB88-vdW": [0.0, 0.0, 0.0], "RPBE": [-6.6, -5.8, -5.3], "range": [6.6, 5.8, 5.3], "range_without_RPBE": [0.0, 0.0, 0.0]}}}, "in_rev-vdW-DF2": {"apart": {"SiH4*": "Si to 1 Co and 1 Si; H to 1 Co", "H*": "H to 2 Co", "SiH3*": "Si to 2 Co and 1 Si; H to 1 Co"}, "along_the_path": {"before": {"eV_against_the_top_on_the_structures_mesh": -0.06, "parting_Si1–H3_Å": 1.9, "bonded": "Si to 1 Co and 1 Si; H to 1 Co"}, "top": {"eV_against_the_top_on_the_structures_mesh": 0.0, "parting_Si1–H3_Å": 2.44, "bonded": "Si to 1 Co and 1 Si; H to 1 Co"}, "after": {"eV_against_the_top_on_the_structures_mesh": -0.08, "parting_Si1–H3_Å": 2.85, "bonded": "Si to 1 Co and 1 Si; H to 2 Co"}}, "at_the_top": {"bonds_to_the_slab_Å": {"Si1–Co(s)": [2.25], "Si1–Si(s)": [2.61], "H3–Co(s)": [1.52]}, "own_bonds_Å": {"Si1–H2": 1.5, "Si1–H4": 1.5, "Si1–H5": 1.56}, "bader_charge_e": -0.2, "bader_charges_e": {"Si1": 1.92, "H2": -0.64, "H3": -0.18, "H4": -0.65, "H5": -0.65}, "work_function_eV": {"the_layer_alone": 4.07, "with_it": 4.26}, "wavenumbers_cm-1": "370i 111 163 250 349 426 462 543 881 897 930 1806 1810 2071 2086", "to_the_nearest_spectators_Å": ["H5–H(l) 2.21", "Si1–H(l) 2.96", "Si1–H(l) 3.13"], "structure_Å": "Si1 0.00 0.00 1.83; H2 -0.46 -1.31 2.40; H3 2.15 0.21 0.70; H4 0.63 0.77 2.96; H5 -1.41 0.66 1.78; Si(s) -1.23 1.03 -0.23; Co(s) 0.93 0.08 -0.21; H(l) -3.53 0.03 1.82; H(l) -1.06 2.73 2.25; H(l) 1.14 2.91 2.07"}}, "notes": ["On the clean face, the saddle's mode hardly changes the reacting Si–H distance, so it's mainly another motion, such as a turn, a slide or an approach to the slab.", "In RPBE the reactant lies above the free molecule at this structure, so barriers and rates from that state mean little there."], "doubts": ["Some of these results are doubtful; see the notes after them."], "notes_on_the_results": {"doubts": ["On PET-MAD 6 of 56 starts of SiH4* broke up, so it may split where it reaches the slab, as most of those starts put it in a ready hole in the layer. Its state is only the lowest that stayed whole.", "On PET-MAD 7 of 32 starts of SiH4* on the clean face broke up, so it may split as it lands. Its state is only the lowest that stayed whole."]}, "run_times": ["a search for a fragment's layers with the learned potential PET-MAD (176 atoms): 5,891 s on 16 vCPUs (AMD EPYC).", "anneals by molecular dynamics, and relaxations with a learned potential, and not DFT (128 atoms): 136 s on one shared H100.", "relaxations with a learned potential, and not DFT (128 atoms): 2 s on one shared H100.", "rev-vdW-DF2 relaxation of a slab in our DFT code, 5 runs (128 atoms): 98 to 301 s each on 16 vCPUs (AMD EPYC).", "rev-vdW-DF2 single point on a slab in our DFT code, with a search for lower electronic states, 4 runs (128 to 133 atoms): 40 to 1,842 s each on 16 vCPUs (AMD EPYC, Intel Xeon).", "a search for a fragment's poses with the learned potential PET-MAD (101 atoms): 378 s on 16 vCPUs (AMD EPYC).", "a search for a step's saddles with the learned potential PET-MAD, 2 runs (101 to 133 atoms): 1,190 to 2,015 s each on 16 vCPUs (AMD EPYC, Intel Xeon).", "a search for a fragment's poses among spectators with the learned potential PET-MAD (133 atoms): 1,628 s on 16 vCPUs (Intel Xeon).", "rev-vdW-DF2 search for a saddle and its ends in our DFT code, with the learned potential PET-MAD choosing the steps (133 atoms): 483 s on 16 vCPUs (Intel Xeon).", "r²SCAN+rVV10 single point on a slab in our DFT code, with a search for lower electronic states, 2 runs (128 to 133 atoms): 157 to 271 s each on 16 vCPUs (AMD EPYC, Intel Xeon).", "optB88-vdW single point on a slab in our DFT code, with a search for lower electronic states, 2 runs (128 to 133 atoms): 64 to 144 s each on 16 vCPUs (AMD EPYC, Intel Xeon).", "RPBE single point on a slab in our DFT code, with a search for lower electronic states, 2 runs (128 to 133 atoms): 55 to 87 s each on 16 vCPUs (AMD EPYC, Intel Xeon).", "rev-vdW-DF2 force constants of an adsorbate by finite differences in our DFT code (133 atoms): 367 s on 16 vCPUs (AMD EPYC)."]}